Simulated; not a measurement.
{"material": "amorphous Y₄₇Zr₂₇La₁₉Si₇ oxynitride with 23% N", "family": "amorphous high-κ oxides", "design": {"base": "Y", "second": "Si", "second_percent": 7, "third": "Zr", "third_percent": 27, "fourth": "La", "fourth_percent": 19, "nitrogen": 23}, "nominal_atomic_percent": {"La": 7.61, "N": 13.79, "O": 46.17, "Si": 2.8, "Y": 18.82, "Zr": 10.81}, "method": "The learned potential PET-MAD-S 1.6 cooled 6 melts of about 100 atoms (starting temperature 4100 to 4300 K) at 90 to 270 K/ps, with its pressure corrected to DFT's, to 45% of their starting temperature, and then to 300 K in a few ps. r²SCAN+rVV10 then relaxed each glass's atoms and volume at 0 K. Springs kept the hot anions from pairing. So fast a quench leaves more disorder than a real glass has, and the composition may really crystallise or unmix. VASP then calculated the cells in r²SCAN+rVV10 at one k-point, without spin. A cell counts as relaxed if no force is over 0.15 eV/Å. A learned potential proposes how the ions follow a strain or a field, and directions in which it slides are pinned. That can leave one cell's modulus a fifth too high. The moduli are Voigt's averages, an upper bound. Neighbours are counted within 1.32 times the cation's usual distance to its three nearest anions, and their means are over the cations. The mean bond length averages each kind of bond's median. The formation energy is from the elements' crystals and molecules, whose runs had their own cutoff and k-meshes, with no correction. The electrons' responses are plain r²SCAN's. The spectrum is of independent electrons on a finer mesh, with the empty bands raised by HSE06's shift. Tauc's line is fitted where α is 30,000 to 200,000 per cm, and no gap is given where it ends well below the cells' lowest transitions. The index is at 633 nm, from ε∞ in a finite field, with that spectrum's dispersion.", "check_against_measurements": {"summary": "Against measurements on dense films and bulk glasses of oxides and oxynitrides, this method's mean error, and its root-mean-square error in a change, were: density 1% low and 5% (45 cases); Young's modulus 18% low and 21% (29 cases); index 1% high and 3% (34 cases); dielectric constant κ 3% low and 37% (76 cases); Tauc gap 13% low and 23% (31 cases, and 1 with no value). Over amorphous materials of all sorts, they were 1% high and 2% for 50 bond lengths, and 1% high and 13% for 53 coordination numbers. No formation energy or thermal conductivity was compared.", "properties": {"density": {"bar": "met", "least_change_taken_as_resolved": "12%"}, "Young's modulus": {"bar": "missed, with an error in a change of 21% (23% among films), against a bar of 11% and 64% for predicting no change", "least_change_taken_as_resolved": "26%"}, "refractive index": {"bar": "missed, with an error in a change of 4.1% among films, against a bar of 3.5% and 19% for predicting no change", "least_change_taken_as_resolved": "7%"}, "dielectric constant κ": {"bar": "missed, with an error in a change of 37% (45% among films), against a bar of 15% and 90% for predicting no change", "least_change_taken_as_resolved": "57%"}, "Tauc gap": {"bar": "missed, with an error in a change of 23%, against a bar of 9% and 39% for predicting no change", "least_change_taken_as_resolved": "26%"}, "mean bond length": {"bar": "missed, with an error in a change of 2.7% among films, against a bar of 2% and 22% for predicting no change", "least_change_taken_as_resolved": "4%"}, "mean coordination number": {"bar": "missed, with an error in a change of 13% (15% among films), against a bar of 10% and 69% for predicting no change", "least_change_taken_as_resolved": "17%"}}}, "density_g_per_cm3": {"mean": 5.317, "standard_error": 0.026, "cells": 6}, "youngs_modulus_gpa": {"mean": 106.375, "standard_error": 2.357, "cells": 5}, "refractive_index": {"mean": 2.192, "standard_error": 0.009, "cells": 4}, "static_dielectric_constant": {"mean": 24.092, "standard_error": 2.3, "cells": 4}, "tauc_gap_ev": {"mean": 3.671, "standard_error": 0.119, "cells": 4}, "mean_coordination": {"mean": 5.938, "standard_error": 0.061, "cells": 6}, "mean_bond_length_angstrom": {"mean": 2.27, "standard_error": 0.003, "cells": 6}, "formation_energy_ev_per_atom": {"mean": -3.195, "standard_error": 0.004, "cells": 6}, "reuss_lower_bound_on_youngs_modulus_gpa": 95.595, "neighbours": {"La": {"N": {"number": 1.304, "median_distance_angstrom": 2.545}, "O": {"number": 5.261, "median_distance_angstrom": 2.477}}, "N": {"La": {"number": 0.723, "median_distance_angstrom": 2.545}, "Si": {"number": 0.301, "median_distance_angstrom": 1.712}, "Y": {"number": 1.831, "median_distance_angstrom": 2.348}, "Zr": {"number": 1.41, "median_distance_angstrom": 2.113}}, "O": {"La": {"number": 0.871, "median_distance_angstrom": 2.477}, "Si": {"number": 0.158, "median_distance_angstrom": 1.655}, "Y": {"number": 1.935, "median_distance_angstrom": 2.294}, "Zr": {"number": 0.91, "median_distance_angstrom": 2.145}}, "Si": {"N": {"number": 1.471, "median_distance_angstrom": 1.712}, "O": {"number": 2.588, "median_distance_angstrom": 1.655}}, "Y": {"N": {"number": 1.345, "median_distance_angstrom": 2.348}, "O": {"number": 4.761, "median_distance_angstrom": 2.294}}, "Zr": {"N": {"number": 1.8, "median_distance_angstrom": 2.113}, "O": {"number": 3.892, "median_distance_angstrom": 2.145}}}, "spectrum": {"note": "Near and below the gap it includes the defect states that so fast a quench leaves.", "photon_energy_ev": [2.7, 3.2, 3.7, 4.2, 4.7, 5.2, 5.7, 6.2, 6.7], "epsilon_2": [0.0, 0.0, 0.045, 0.44, 1.346, 2.484, 3.23, 3.853, 4.298]}, "notes_on_the_results": {"remarks": ["1 of the 6 melts showed Bragg peaks at first, and ended amorphous only when cooled again, faster.", "Cell 3 gave no elastic constants. They came out unstable, which this method's noise can cause.", "HSE06's highest filled and lowest empty levels at Γ, which may be a defect's, lie 3.93, 3.43, 3.62, 3.64 eV apart in the cells. It puts the six levels on each side of the gap 0.86 eV further apart, on average, than r²SCAN does.", "Tauc's line is fitted to the cells' mean r²SCAN spectrum of independent electrons, raised by that much, where α is 30,000 to 200,000 cm⁻¹. α first reaches 10,000 cm⁻¹ at 3.90 eV and 100,000 cm⁻¹ at 4.65 eV.", "The cells' own indices are 2.197, 2.178, 2.215, 2.180, and those cells' mean density is 5.342 g/cm³."]}, "run_times": ["melt and quench on the learned potential PET-MAD-S 1.6 (with VASP's single points, to correct its pressure), 6 runs (95 to 105 atoms): 6,004 to 8,937 s each on 4 vCPUs (AMD EPYC).", "r²SCAN+rVV10 relaxation in VASP, 6 runs (95 to 105 atoms): 528 to 2,067 s each on 16 vCPUs (AMD EPYC, Intel Xeon).", "r²SCAN response to a field in VASP, 4 runs (95 to 102 atoms): 2,080 to 4,826 s each on 16 vCPUs (AMD EPYC, Intel Xeon).", "r²SCAN+rVV10 force constants in VASP, 4 runs (95 to 102 atoms): 751 to 926 s each on 16 vCPUs (AMD EPYC).", "r²SCAN+rVV10 elastic constants in VASP, 5 runs (95 to 105 atoms): 896 to 1,718 s each on 16 vCPUs (AMD EPYC, Intel Xeon).", "HSE06 levels in VASP, 4 runs (95 to 102 atoms): 331 to 555 s each on 16 vCPUs (AMD EPYC, Intel Xeon).", "r²SCAN optical spectrum in VASP, 4 runs (95 to 102 atoms): 932 to 1,471 s each on 16 vCPUs (AMD EPYC, Intel Xeon).", "r²SCAN+rVV10 elastic constants in VASP, with no result: 2,060 s on 16 vCPUs (AMD EPYC)."]}